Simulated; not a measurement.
{"formula": "Tl2TiI2Br4", "space_group": "I4/mmm", "property": "band gap", "method": {"name": "HSE06, without phonons or spin–orbit coupling, but for the values that name the coupling", "program": "dft", "known_error": "We have no test on such crystals, and in our tests on other compounds of early transition metals HSE06 was usually wider than the measured gap, mostly an edge of absorption, by 0.4 to 1.0 eV."}, "notes": ["The change that spin–orbit coupling makes to the gap is from HSE06 made self-consistent with it.", "In our tests on five halides of Tl or Pb, HSE06's gap with the coupling was 0.4 to 1.0 eV narrower than the measured one.", "Coordinates of k are in the reciprocal axes of the conventional cell."], "structure": {"cell": {"a": 7.241, "c": 11.098}, "sites": [["Tl", "4d", 0, 0.5, 0.25], ["Ti", "2a", 0, 0, 0], ["I", "4e", 0, 0, 0.2509], ["Br", "8h", 0.2422, 0.2422, 0]], "relaxed_in": "r²SCAN+rVV10", "starting_structure": "a calculated one from the Alexandria database"}, "values": {"band_gap_eV": 1.92, "gap_type": "indirect", "valence_top_at": "zone-boundary point k = (0.5, 0.5, 0)", "conduction_bottom_at": "Γ", "least_direct_gap_eV": 2.09, "least_direct_gap_at": "zone-boundary point k = (0.5, 0.5, 0)", "band_gap_with_spin_orbit_eV": 1.87, "least_direct_gap_with_spin_orbit_eV": 2.06}, "ground_state": {"method": "r²SCAN+rVV10", "program": "dft", "energy_above_hull_meV_per_atom": 13, "band_gap_eV": 1.19, "band_gap_with_spin_orbit_eV": 1.16, "magnetic_order": "none"}, "run_times": {"this_property": ["HSE06 single point with band energies (9 atoms, 75 k-points, bands at 6 k-points): 29 s on 16 vCPUs (Intel Xeon).", "HSE06 single point (9 atoms, 16 k-points): 10 s on 16 vCPUs (Intel Xeon).", "HSE06+SOC single point (9 atoms, 16 k-points): 32 s on 16 vCPUs (Intel Xeon).", "Together these used 19 vCPU-minutes."]}}